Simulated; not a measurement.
{"formula": "Ag2CdGeS4", "space_group": "Pna2_1", "property": "surface energy and band edges", "of": {"face": "(2 1 0)", "termination": "Ag, with AgS at 0.13 Å beneath it as cut"}, "method": {"name": "r²SCAN on a slab, with HSE06 for the band edges that are marked so", "program": "dft", "known_error": "In our tests on ten faces, ionisation energies were on average 0.4 eV off in HSE06 and 0.8 in r²SCAN, and up to 1.1 and 1.7 too low (MgO), and seven faces' affinities 0.3 and 0.4 eV off on average, and up to 0.9 and 1.2; the surface energy is untested."}, "notes": ["Those differ slightly, which adds to the error of any difference between the runs, and can by itself fail a check.", "The band edges are the crystal's own, and leave out the face's states in the gap.", "The cut breaks 5.7 Ag–S (2.54 to 2.60 Å) and 2.8 Cd–S (2.53 to 2.56 Å) bonds per nm², for the two new faces together.", "The slab is bare and stoichiometric. A learned potential (PET-OMat) chose its cut and starting positions, from which r²SCAN relaxed it, with its middle held. A reconstruction may have been missed.", "The remaining notes are on the crystal's structure and ground state.", "r²SCAN puts Cu's and Ag's filled d levels too high, so such a compound's gap is typically 0.6 to 1.1 eV too narrow, and can close."], "values": {"surface_energy_J_per_m2": 0.27, "ionisation_energy_eV": 5.87, "electron_affinity_eV": 4.55, "ionisation_energy_hse06_eV": 6.32, "electron_affinity_hse06_eV": 4.31, "gap_at_face_eV": 0.99, "filled_surface_states_above_valence_top_eV": 0.32, "tensile_surface_stress_averaged_over_directions_N_per_m": -0.2, "outer_atoms_move_out_from_slab_middle_A": {"Ag": -0.61}}, "structure": {"cell": {"a": 13.821, "b": 8.041, "c": 6.639}, "sites": [["Ag", "4a", 0.0758, 0.2413, 0], ["Ag", "4a", 0.1604, 0.9995, 0.482], ["Cd", "4a", 0.1583, 0.4877, 0.4908], ["Ge", "4a", 0.0902, 0.7424, 0.9971], ["S", "4a", 0.0606, 0.2417, 0.615], ["S", "4a", 0.092, 0.7455, 0.6621], ["S", "4a", 0.164, 0.5132, 0.1074], ["S", "4a", 0.1648, 0.973, 0.1041]], "relaxed_in": "r²SCAN", "starting_structure": "a calculated one from the Materials Project", "slab": {"atoms": 96, "thickness_A": 15.7, "surface_cell": {"a": 6.64, "b": 21.2, "gamma": 90.0}}}, "ground_state": {"method": "r²SCAN", "program": "dft", "energy_above_hull_meV_per_atom": 0, "magnetic_order": "none"}, "run_times": {"this_property": ["The learned potential PET-OMat, first guess at the structure, which DFT may not use (32 atoms): 8 s on 4 vCPUs (Intel Xeon).", "The learned potential PET-OMat, screening and relaxations of candidate slabs, 3 runs (at most 128 atoms): from 2.0 min (1 face) to 11 min (14 faces) on 16 vCPUs (AMD EPYC), summing to 15 min.", "r²SCAN relaxation in a fixed cell, 8 runs (cell with vacuum): from 32 s (32 atoms, 6 k-points, 6 steps) to 3.5 min (96 atoms, 6 k-points, 6 steps) on 16 vCPUs (AMD EPYC), summing to 14 min.", "r²SCAN single point, 9 runs (cell with vacuum): from 28 s (32 atoms, 12 k-points) to 1.8 min (96 atoms, 8 k-points) on 16 vCPUs (AMD EPYC), summing to 9.0 min.", "r²SCAN single point, 6 runs: from 27 s (32 atoms, 4 k-points, cell with vacuum) to 76 s (32 atoms, 32 k-points) on 4 vCPUs (AMD EPYC), summing to 5.5 min.", "r²SCAN single point with band energies, 4 runs (cell with vacuum): from 2.5 min (64 atoms, 12 k-points, bands at 20 k-points) to 4.1 min (96 atoms, 8 k-points, bands at 14 k-points) on 16 vCPUs (AMD EPYC), summing to 14 min.", "r²SCAN single point with band energies, 2 runs (32 atoms, bands at 1 k-point): 47 s (18 k-points) and 50 s (24 k-points) on 4 vCPUs (AMD EPYC).", "HSE06 single point (32 atoms, 16 k-points): 48 s on 32 vCPUs (AMD EPYC).", "HSE06 single point, 2 runs (cell with vacuum): 9.8 min (32 atoms, 4 k-points) and 24 min (64 atoms, 2 k-points) on 16 vCPUs (AMD EPYC).", "HSE06 single point, 2 runs (64 atoms, 2 k-points, cell with vacuum): 28 to 48 min each on 32 vCPUs (AMD EPYC).", "Together these used 64 vCPU-hours.", "These runs were for 4 cuts of its faces together."]}}